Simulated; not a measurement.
{"series": "Wet etching by H₂SO₅, as an oxidant, with 3 further water molecules: Si(SiH₃)–SiH₃, with H or F on the centre", "what_changes": "the number of F groups on the centre", "about": "These values are gathered from the members' own records, and the series may have further members that aren't given here. A pair of members is compared in the methods that have both. The methods disagree on it if two put it in opposite orders, each by more than any stated margin, and it's otherwise too close to tell if one is within that margin. Signs are counted likewise. A percentage is null where the mean size is within the margin. Agreement between methods doesn't show that they're right.", "quantities": [{"quantity": "the free-energy barrier at 25 °C, in kJ/mol, as the largest rise from the separate reactants, their complex or an intermediate", "methods_and_checks": ["Each cluster is a free molecule, whose name gives the bond that breaks after a dash, or as atoms 1 and 2 of its SMILES, and one step's rate isn't a film's etch rate. The functionals' values are def2-TZVPD single points by PySCF 2.15.1, in SMD water unless another continuum is named, on B3LYP-D4's structures, which a learned potential proposed, and with B3LYP-D4's vibrations. Any CCSD(T) is Psi4 1.11's DLPNO, with MP2's correction to the basis limit and ωB97M-V's solvation. The separate reactants are the cluster alone, and the etchant with its waters, each at 1 mol/L but for water, which is pure. Every method's barrier is along the path whose top is the lowest found by ωB97M-V, though it may start from a minimum beside that path, and every method's highest free energy is on that same path, which needn't be the lowest by the other methods. These calculations missed their check against measurements. ωB97M-V's barriers are 13 kJ/mol (17%) off on average for molecules in water, and order 49 of 53 clearly different pairs rightly, but its differences are about as far off as the measured ones are large. Against films' etch rates it's 27 kJ/mol (30%) off for Si, Ge and their compounds, and 44 (54%) too low for metals' oxides. It orders only 24 of 35 clear pairs of films rightly, and wrongly makes nitride faster than silica in dilute HF, and Ge slower than Si in H₂O₂.", "In our oxidations by peroxides, ωB97M-V is on average 14 kJ/mol (about 12% of the barrier) above CCSD(T) at 100 highest saddles whose O–O is over 1.7 Å, by up to 49, but on average level with it at 292 shorter ones. So a barrier with a long O–O is probably too high, and its choice between two mechanisms with unlike O–O lengths is unreliable.", "The products' complex is the lowest oxidised form that was found, which may lie further steps beyond the last saddle.", "The etchant's parts start together, and the cost of bringing them together from a dilute bath is left out."], "members": [{"member": "SiH₂(SiH₃)–SiH₃", "note": "Oxidation in one step. Its zero leaves out the coming together of HSO₅⁻ and H₃O⁺ from a dilute bath, whose free energy is +20 kJ/mol by ωB97M-V at 1 mol/L, from three waters round each. Its record lists a doubt.", "ωB97M-V": 134.3, "PBE0-D3(BJ)": 117.3, "r²SCAN-D4": 89.8, "LC-ωPBE-D3(BJ)": 148.1, "ωB97M-V in C-PCM": 152.1}, {"member": "Si(SiH₃)F₂–SiH₃", "note": "Oxidation in several steps. Its zero leaves out the coming together of HSO₅⁻ and H₃O⁺ from a dilute bath, whose free energy is +20 kJ/mol by ωB97M-V at 1 mol/L, from three waters round each. Its record lists a doubt.", "ωB97M-V": 76.3, "PBE0-D3(BJ)": 67.7, "LC-ωPBE-D3(BJ)": 89.6, "ωB97M-V in C-PCM": 95.3}]}, {"quantity": "the path's highest free energy above the separate reactants at 25 °C, in kJ/mol", "methods_and_checks": ["Each cluster is a free molecule, whose name gives the bond that breaks after a dash, or as atoms 1 and 2 of its SMILES, and one step's rate isn't a film's etch rate. The functionals' values are def2-TZVPD single points by PySCF 2.15.1, in SMD water unless another continuum is named, on B3LYP-D4's structures, which a learned potential proposed, and with B3LYP-D4's vibrations. Any CCSD(T) is Psi4 1.11's DLPNO, with MP2's correction to the basis limit and ωB97M-V's solvation. The separate reactants are the cluster alone, and the etchant with its waters, each at 1 mol/L but for water, which is pure. Every method's barrier is along the path whose top is the lowest found by ωB97M-V, though it may start from a minimum beside that path, and every method's highest free energy is on that same path, which needn't be the lowest by the other methods. These calculations missed their check against measurements. ωB97M-V's barriers are 13 kJ/mol (17%) off on average for molecules in water, and order 49 of 53 clearly different pairs rightly, but its differences are about as far off as the measured ones are large. Against films' etch rates it's 27 kJ/mol (30%) off for Si, Ge and their compounds, and 44 (54%) too low for metals' oxides. It orders only 24 of 35 clear pairs of films rightly, and wrongly makes nitride faster than silica in dilute HF, and Ge slower than Si in H₂O₂.", "In our oxidations by peroxides, ωB97M-V is on average 14 kJ/mol (about 12% of the barrier) above CCSD(T) at 100 highest saddles whose O–O is over 1.7 Å, by up to 49, but on average level with it at 292 shorter ones. So a barrier with a long O–O is probably too high, and its choice between two mechanisms with unlike O–O lengths is unreliable.", "The products' complex is the lowest oxidised form that was found, which may lie further steps beyond the last saddle.", "The etchant's parts start together, and the cost of bringing them together from a dilute bath is left out."], "members": [{"member": "SiH₂(SiH₃)–SiH₃", "ωB97M-V": 134.3, "PBE0-D3(BJ)": 117.3, "r²SCAN-D4": 89.8, "LC-ωPBE-D3(BJ)": 148.1, "ωB97M-V in C-PCM": 152.1}, {"member": "Si(SiH₃)F₂–SiH₃", "ωB97M-V": 76.3, "PBE0-D3(BJ)": 67.7, "LC-ωPBE-D3(BJ)": 89.6, "ωB97M-V in C-PCM": 95.3}]}, {"quantity": "the free energy of the whole reaction with the neutral reagent, between separate molecules with no explicit water at 25 °C, in kJ/mol", "methods_and_checks": ["Each cluster is a free molecule, whose name gives the bond that breaks after a dash, or as atoms 1 and 2 of its SMILES, and one step's rate isn't a film's etch rate. The functionals' values are def2-TZVPD single points by PySCF 2.15.1, in SMD water unless another continuum is named, on B3LYP-D4's structures, which a learned potential proposed, and with B3LYP-D4's vibrations. Any CCSD(T) is Psi4 1.11's DLPNO, with MP2's correction to the basis limit and ωB97M-V's solvation. The separate reactants are the cluster alone, and the etchant with its waters, each at 1 mol/L but for water, which is pure.", "Against eight measured equilibria, ωB97M-V's net reactions are 28 kJ/mol (109%) too favourable for the four in which HF replaces a borate's OH, and 6 (47%) off on average for the rest."], "members": [{"member": "SiH₂(SiH₃)–SiH₃", "ωB97M-V": -512.2, "PBE0-D3(BJ)": -485.3, "r²SCAN-D4": -491.1, "LC-ωPBE-D3(BJ)": -504.8, "CCSD(T)": -518.3, "ωB97M-V in C-PCM": -513.3}, {"member": "Si(SiH₃)F₂–SiH₃", "ωB97M-V": -572.0, "PBE0-D3(BJ)": -545.6, "r²SCAN-D4": -553.6, "LC-ωPBE-D3(BJ)": -564.6, "CCSD(T)": -580.6, "ωB97M-V in C-PCM": -573.6}], "agreement": {"margin": 4.0, "all methods": {"on_each_member's_sign": {"agree": 2, "disagree": 0}, "on_each_pair's_order": {"agree": 1, "disagree": 0}}, "PBE0-D3(BJ) against ωB97M-V": {"on_each_member's_sign": {"agree": 2, "disagree": 0}, "on_each_pair's_order": {"agree": 1, "disagree": 0}, "mean_difference": 26.7, "mean_absolute_difference_as_percent_of_the_mean_size": 4.9, "mean_absolute_difference_in_changes_between_members_as_percent_of_their_mean_size": 0.8}, "r²SCAN-D4 against ωB97M-V": {"on_each_member's_sign": {"agree": 2, "disagree": 0}, "on_each_pair's_order": {"agree": 1, "disagree": 0}, "mean_difference": 19.8, "mean_absolute_difference_as_percent_of_the_mean_size": 3.6, "mean_absolute_difference_in_changes_between_members_as_percent_of_their_mean_size": 4.5}, "LC-ωPBE-D3(BJ) against ωB97M-V": {"on_each_member's_sign": {"agree": 2, "disagree": 0}, "on_each_pair's_order": {"agree": 1, "disagree": 0}, "mean_difference": 7.4, "mean_absolute_difference_as_percent_of_the_mean_size": 1.4, "mean_absolute_difference_in_changes_between_members_as_percent_of_their_mean_size": 0.0}, "CCSD(T) against ωB97M-V": {"on_each_member's_sign": {"agree": 2, "disagree": 0}, "on_each_pair's_order": {"agree": 1, "disagree": 0}, "mean_difference": -7.35, "mean_absolute_difference_as_percent_of_the_mean_size": 1.4, "mean_absolute_difference_in_changes_between_members_as_percent_of_their_mean_size": 4.2}, "ωB97M-V in C-PCM against ωB97M-V": {"on_each_member's_sign": {"agree": 2, "disagree": 0}, "on_each_pair's_order": {"agree": 1, "disagree": 0}, "mean_difference": -1.35, "mean_absolute_difference_as_percent_of_the_mean_size": 0.2, "mean_absolute_difference_in_changes_between_members_as_percent_of_their_mean_size": 0.8}}}]}